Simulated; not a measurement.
{"series": "Ni adatoms at steps of Re", "what_changes": "the step", "about": "These values are gathered from the members' own records, and the series may have further members that aren't given here. A pair of members is compared in the methods that have both. The methods disagree on it if two put it in opposite orders, each by more than any stated margin, and it's otherwise too close to tell if one is within that margin. Signs are counted likewise. A percentage is null where the mean size is within the margin. Agreement between methods doesn't show that they're right.", "quantities": [{"quantity": "barrier for hopping along the step's foot, in eV", "methods_and_checks": ["Plane-wave PAW in the DFT code. Sites and paths were searched on a learned potential that was corrected to each member's first method, and were converged in every semilocal one, while any hybrid's values are single points. The steps lie only four to six rows apart, and wider terraces weren't tried. That, the slab's thinness and its k-mesh can each move a small value by a large part of itself. A barrier for hopping is the highest saddle on the lowest route that was found from the adatom's lowest site to a copy of it, less that site's energy. Against 5 measured barriers along steps, r²SCAN+rVV10's median error is 35% (0.27 eV), and against 10 measured Ehrlich–Schwoebel barriers it is 0.15 eV (120% of their mean size), with 0.68 eV the worst. PBEsol's are 39% and 136%, and RPBE's 30% and 98%. Always guessing the median measured value would err by 18% and 0.05 eV (44%), so both miss our marks. It was noticed afterwards that one measured descent probably counts from a trap at the step's brink. Counted so, r²SCAN+rVV10's median error falls to 0.10 eV (85%), which still misses. Real steps have kinks, at which descent can be easier."], "members": [{"member": "a B step (with a triangular microfacet) of Re(0001)", "r²SCAN+rVV10": 0.408, "PBEsol": 0.446, "RPBE": 0.376}, {"member": "an A step (with a square microfacet) of Re(0001)", "r²SCAN+rVV10": 0.967, "PBEsol": 0.976, "RPBE": 0.871}], "agreement": {"margin": 0.02, "all methods": {"on_each_member's_sign": {"agree": 2, "disagree": 0}, "on_each_pair's_order": {"agree": 1, "disagree": 0}}, "PBEsol against r²SCAN+rVV10": {"on_each_member's_sign": {"agree": 2, "disagree": 0}, "on_each_pair's_order": {"agree": 1, "disagree": 0}, "mean_difference": 0.0235, "mean_absolute_difference_as_percent_of_the_mean_size": 3.4, "mean_absolute_difference_in_changes_between_members_as_percent_of_their_mean_size": 5.2}, "RPBE against r²SCAN+rVV10": {"on_each_member's_sign": {"agree": 2, "disagree": 0}, "on_each_pair's_order": {"agree": 1, "disagree": 0}, "mean_difference": -0.064, "mean_absolute_difference_as_percent_of_the_mean_size": 9.3, "mean_absolute_difference_in_changes_between_members_as_percent_of_their_mean_size": 11.4}}}, {"quantity": "Ehrlich–Schwoebel barrier, by a hop, in eV", "methods_and_checks": ["Plane-wave PAW in the DFT code. Sites and paths were searched on a learned potential that was corrected to each member's first method, and were converged in every semilocal one, while any hybrid's values are single points. The steps lie only four to six rows apart, and wider terraces weren't tried. That, the slab's thinness and its k-mesh can each move a small value by a large part of itself. An Ehrlich–Schwoebel barrier is the descent's saddle less that of the terrace's hop. Against 5 measured barriers along steps, r²SCAN+rVV10's median error is 35% (0.27 eV), and against 10 measured Ehrlich–Schwoebel barriers it is 0.15 eV (120% of their mean size), with 0.68 eV the worst. PBEsol's are 39% and 136%, and RPBE's 30% and 98%. Always guessing the median measured value would err by 18% and 0.05 eV (44%), so both miss our marks. It was noticed afterwards that one measured descent probably counts from a trap at the step's brink. Counted so, r²SCAN+rVV10's median error falls to 0.10 eV (85%), which still misses. Real steps have kinks, at which descent can be easier."], "members": [{"member": "a B step (with a triangular microfacet) of Re(0001)", "r²SCAN+rVV10": 0.184, "PBEsol": 0.182, "RPBE": 0.083}, {"member": "an A step (with a square microfacet) of Re(0001)", "r²SCAN+rVV10": 0.323, "PBEsol": 0.327, "RPBE": 0.196}], "agreement": {"margin": 0.02, "all methods": {"on_each_member's_sign": {"agree": 2, "disagree": 0}, "on_each_pair's_order": {"agree": 1, "disagree": 0}}, "PBEsol against r²SCAN+rVV10": {"on_each_member's_sign": {"agree": 2, "disagree": 0}, "on_each_pair's_order": {"agree": 1, "disagree": 0}, "mean_difference": 0.001, "mean_absolute_difference_as_percent_of_the_mean_size": 1.2, "mean_absolute_difference_in_changes_between_members_as_percent_of_their_mean_size": 4.3}, "RPBE against r²SCAN+rVV10": {"on_each_member's_sign": {"agree": 2, "disagree": 0}, "on_each_pair's_order": {"agree": 1, "disagree": 0}, "mean_difference": -0.114, "mean_absolute_difference_as_percent_of_the_mean_size": 45.0, "mean_absolute_difference_in_changes_between_members_as_percent_of_their_mean_size": 18.7}}}, {"quantity": "Ehrlich–Schwoebel barrier, by exchange, in eV", "methods_and_checks": ["Plane-wave PAW in the DFT code. Sites and paths were searched on a learned potential that was corrected to each member's first method, and were converged in every semilocal one, while any hybrid's values are single points. The steps lie only four to six rows apart, and wider terraces weren't tried. That, the slab's thinness and its k-mesh can each move a small value by a large part of itself. An Ehrlich–Schwoebel barrier is the descent's saddle less that of the terrace's hop. Against 5 measured barriers along steps, r²SCAN+rVV10's median error is 35% (0.27 eV), and against 10 measured Ehrlich–Schwoebel barriers it is 0.15 eV (120% of their mean size), with 0.68 eV the worst. PBEsol's are 39% and 136%, and RPBE's 30% and 98%. Always guessing the median measured value would err by 18% and 0.05 eV (44%), so both miss our marks. It was noticed afterwards that one measured descent probably counts from a trap at the step's brink. Counted so, r²SCAN+rVV10's median error falls to 0.10 eV (85%), which still misses. Real steps have kinks, at which descent can be easier."], "members": [{"member": "a B step (with a triangular microfacet) of Re(0001)", "r²SCAN+rVV10": 0.615, "PBEsol": 0.695, "RPBE": 0.698}, {"member": "an A step (with a square microfacet) of Re(0001)", "r²SCAN+rVV10": 0.326, "PBEsol": 0.388, "RPBE": 0.431}], "agreement": {"margin": 0.02, "all methods": {"on_each_member's_sign": {"agree": 2, "disagree": 0}, "on_each_pair's_order": {"agree": 1, "disagree": 0}}, "PBEsol against r²SCAN+rVV10": {"on_each_member's_sign": {"agree": 2, "disagree": 0}, "on_each_pair's_order": {"agree": 1, "disagree": 0}, "mean_difference": 0.071, "mean_absolute_difference_as_percent_of_the_mean_size": 15.1, "mean_absolute_difference_in_changes_between_members_as_percent_of_their_mean_size": 6.2}, "RPBE against r²SCAN+rVV10": {"on_each_member's_sign": {"agree": 2, "disagree": 0}, "on_each_pair's_order": {"agree": 1, "disagree": 0}, "mean_difference": 0.094, "mean_absolute_difference_as_percent_of_the_mean_size": 20.0, "mean_absolute_difference_in_changes_between_members_as_percent_of_their_mean_size": 7.6}}}, {"quantity": "energy at the step's foot, from the terrace, in eV", "methods_and_checks": ["Plane-wave PAW in the DFT code. Sites and paths were searched on a learned potential that was corrected to each member's first method, and were converged in every semilocal one, while any hybrid's values are single points. The steps lie only four to six rows apart, and wider terraces weren't tried. That, the slab's thinness and its k-mesh can each move a small value by a large part of itself. It is negative where the step's foot binds the adatom more strongly than the terrace does. It wasn't checked against measurements."], "members": [{"member": "a B step (with a triangular microfacet) of Re(0001)", "r²SCAN+rVV10": -0.482, "PBEsol": -0.513, "RPBE": -0.361}, {"member": "an A step (with a square microfacet) of Re(0001)", "r²SCAN+rVV10": -0.984, "PBEsol": -0.976, "RPBE": -0.82}], "agreement": {"margin": 0.02, "all methods": {"on_each_member's_sign": {"agree": 2, "disagree": 0}, "on_each_pair's_order": {"agree": 1, "disagree": 0}}, "PBEsol against r²SCAN+rVV10": {"on_each_member's_sign": {"agree": 2, "disagree": 0}, "on_each_pair's_order": {"agree": 1, "disagree": 0}, "mean_difference": -0.0115, "mean_absolute_difference_as_percent_of_the_mean_size": 2.7, "mean_absolute_difference_in_changes_between_members_as_percent_of_their_mean_size": 7.8}, "RPBE against r²SCAN+rVV10": {"on_each_member's_sign": {"agree": 2, "disagree": 0}, "on_each_pair's_order": {"agree": 1, "disagree": 0}, "mean_difference": 0.143, "mean_absolute_difference_as_percent_of_the_mean_size": 19.4, "mean_absolute_difference_in_changes_between_members_as_percent_of_their_mean_size": 8.6}}}, {"quantity": "adsorption energy at the step's foot, in eV", "methods_and_checks": ["Plane-wave PAW in the DFT code. Sites and paths were searched on a learned potential that was corrected to each member's first method, and were converged in every semilocal one, while any hybrid's values are single points. The steps lie only four to six rows apart, and wider terraces weren't tried. That, the slab's thinness and its k-mesh can each move a small value by a large part of itself. An adsorption energy is from the clean slab and the free atom, and is negative where the atom binds. Against 26 measured adsorption energies of metal atoms, nearly all on metals, r²SCAN+rVV10's median error is 26% (0.53 eV; always guessing the measured median gives 15%), and it binds too strongly in 21. That misses our mark of 10%."], "members": [{"member": "a B step (with a triangular microfacet) of Re(0001)", "r²SCAN+rVV10": -4.772, "PBEsol": -5.526, "RPBE": -4.258}, {"member": "an A step (with a square microfacet) of Re(0001)", "r²SCAN+rVV10": -5.316, "PBEsol": -6.023, "RPBE": -4.752}], "agreement": {"margin": 0.02, "all methods": {"on_each_member's_sign": {"agree": 2, "disagree": 0}, "on_each_pair's_order": {"agree": 1, "disagree": 0}}, "PBEsol against r²SCAN+rVV10": {"on_each_member's_sign": {"agree": 2, "disagree": 0}, "on_each_pair's_order": {"agree": 1, "disagree": 0}, "mean_difference": -0.73, "mean_absolute_difference_as_percent_of_the_mean_size": 14.5, "mean_absolute_difference_in_changes_between_members_as_percent_of_their_mean_size": 8.6}, "RPBE against r²SCAN+rVV10": {"on_each_member's_sign": {"agree": 2, "disagree": 0}, "on_each_pair's_order": {"agree": 1, "disagree": 0}, "mean_difference": 0.539, "mean_absolute_difference_as_percent_of_the_mean_size": 10.7, "mean_absolute_difference_in_changes_between_members_as_percent_of_their_mean_size": 9.2}}}]}